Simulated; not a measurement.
{"formula": "V6MnFe", "space_group": "I4/mmm", "property": "electric field gradients and quadrupole couplings", "method": {"name": "r²SCAN", "program": "dft", "known_error": "In our tests on 74 crystals, none a known magnet or with a U, 83 quadrupole couplings lay typically 10% from the measured ones, but small ones can be far off, and in four salts with nearly degenerate d orbitals Fe's Mössbauer splittings were mostly 1.6 to 3 times too large."}, "notes": ["The gradients are for atoms at rest. Vzz is the tensor's principal value of largest size. A coupling is the size of eQVzz/h, for the isotope's tabulated quadrupole moment Q (Stone, IAEA, INDC(NDS)-0833, 2021). A site's number counts its element's sites in the structure's order.", "The gradients are those of the magnetic state, whose order, uneven filling of the orbitals or slight distortion can give a site a gradient or an asymmetry that the structure's symmetry forbids. Where it makes a site's atoms differ, the largest is given. An NQR line leaves out the hyperfine field of that order, which would split it.", "The remaining notes are on the crystal's structure and ground state.", "r²SCAN puts the magnetic metals Cr, Fe and Co too low in energy beside many of their compounds, so one that has been made can seem unstable, most of all where that element is among its competing phases.", "r²SCAN can give a metal moments that are too large, or that the real one lacks, and can choose the wrong order."], "caution": "Some of these results are doubtful; see the notes after them.", "structure": {"cell": {"a": 4.153, "c": 11.902}, "sites": [["V", "4e", 0, 0, 0.2489], ["V", "8g", 0, 0.5, 0.1234], ["Mn", "2a", 0, 0, 0], ["Fe", "2b", 0, 0, 0.5]], "relaxed_in": "r²SCAN", "starting_structure": "a calculated one from the Alexandria database"}, "values": {"sites": {"V1": {"Vzz_1e21_V_per_m2": 2.87, "asymmetry": 0.0, "Vzz_axis": "along c", "isotope": "51V", "quadrupole_coupling_size_MHz": 3.6, "highest_NQR_line_MHz": 0.772}, "V2": {"Vzz_1e21_V_per_m2": -0.32, "asymmetry": 0.01, "Vzz_axis": "at right angles to c", "isotope": "51V", "quadrupole_coupling_size_MHz": 0.4, "highest_NQR_line_MHz": 0.086}, "Mn": {"Vzz_1e21_V_per_m2": -3.41, "asymmetry": 0.0, "isotope": "55Mn", "quadrupole_coupling_size_MHz": 27.2, "highest_NQR_line_MHz": 8.17}, "Fe": {"Vzz_1e21_V_per_m2": -2.1, "asymmetry": 0.0}}}, "ground_state": {"method": "r²SCAN", "program": "dft", "energy_above_hull_meV_per_atom": 9, "magnetic_order": "antiferromagnetic"}, "notes_on_the_results": {"notes": ["At V2, a coarser mesh of k-points changes the gradient by 7%.", "By Löwdin's projections, V1's d orbitals hold 4.06 electrons, and dxy + dx²−y² − (dxz + dyz)/2 − dz² is 0.00, with z along the axis of Vzz; V2's d orbitals hold 4.00 electrons, and dxy + dx²−y² − (dxz + dyz)/2 − dz² is −0.04, with z along the axis of Vzz. These counts move charge from anions to cations, so they compare only between sites with like neighbours, and to about 0.03 electron. A positive imbalance makes Vzz more positive, but uneven p orbitals, which aren't counted, often outweigh it.", "At Mn and Fe, a coarser mesh of k-points may change the gradient by up to a quarter, or by 0.04 × 10²¹ V/m² where it is small."]}, "run_times": {"this_property": ["r²SCAN single point with electric field gradients, 2 runs (16 atoms, spin-polarised): 34 s (432 k-points) and 49 s (968 k-points) on 16 vCPUs (AMD EPYC).", "r²SCAN single point (16 atoms, 432 k-points, spin-polarised): 41 s on 16 vCPUs (AMD EPYC).", "Together these used 33 vCPU-minutes."]}}